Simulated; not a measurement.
{"formula": "Sr3Ag4Sn7", "space_group": "C2/m", "property": "orbital make-up of the electronic states", "method": {"name": "r²SCAN, with Löwdin's projections of the states", "program": "our DFT code", "known_error": "In our tests on 61 crystals, our DFT code and VASP agreed within 0.05 eV on a centre and 1 point on a share nine times in ten, but another choice of orbitals often changes a share by 10 to 60% of itself, and typically moves a centre by 0.1 eV, or by 0.3 for an early metal's d and 0.7 for a metal's p."}, "notes": ["Our DFT code projects the states on free atoms' orbitals, made orthogonal by Löwdin's method, and our own script averages over energy, so counts and shares are approximate.", "A shell's centre is the mean energy of the middle 80% of its filled states, over all its element's atoms, and its marks are the means around their 10% and 90% points. Its count includes its share of the bonds, so a formally empty shell has one too.", "Energies are from the Fermi level, and states are counted down to −12 eV, or −17 for Sn 5s and Sn 5p. A shell may have gaps between its marks, so its centre is a mean and needn't be a level. Weight in a distant band can pull a mark far out, and the centre too.", "Densities of states are of both spins, and are converged to about 5%, except beside narrow peaks and in dips. Those at the Fermi level are averaged over about 0.1 eV, so beside a steep edge they take in its tail.", "The rest of the states lies in shells that aren't named, such as most elements' outer s, or in no orbital, as between the atoms. Most metals' empty p shells aren't projected on, so their neighbours' counts and shares take in part of that weight.", "The empty d shell of Sr is projected on for the shares, and not for the counts.", "The d shell of Sr is wide enough to take in part of the neighbours' states, so its weight at the Fermi level can be too high.", "These states are calculated without spin–orbit coupling, which would split Sn 5p.", "The remaining notes are on the crystal's structure and ground state.", "r²SCAN puts grey tin, the reference for Sn, about 0.1 eV per atom too far below white tin, the metal (against the real difference in Mehl et al., arXiv:2010.07168). So a metal's formation energy can be about 0.1 eV too high for each Sn atom, as our fit to measured intermetallics also finds, with a wide scatter. That changes its energy above the hull only where elemental Sn is a competing phase."], "structure": {"cell": {"a": 17.436, "b": 4.81, "c": 10.844, "beta": 126.29}, "sites": [["Sr", "2a", 0, 0, 0], ["Sr", "4i", 0.3097, 0, 0.3206], ["Ag", "4i", 0.1436, 0, 0.4182], ["Ag", "4i", 0.3416, 0, 0.9591], ["Sn", "2c", 0, 0, 0.5], ["Sn", "4i", 0.1594, 0, 0.8976], ["Sn", "4i", 0.3388, 0, 0.7036], ["Sn", "4i", 0.4917, 0, 0.2838]], "relaxed_in": "r²SCAN", "starting_structure": "a calculated one from the Alexandria database"}, "values": {"filled_shells": {"Ag 4d": {"electrons_per_atom": 9.8, "centre_eV": -5.2, "lower_mark_eV": -5.8, "upper_mark_eV": -4.3}, "Sn 5s": {"electrons_per_atom": 1.6, "centre_eV": -7.22, "lower_mark_eV": -9.6, "upper_mark_eV": -2.4}, "Sn 5p": {"electrons_per_atom": 3.1, "centre_eV": -2.69, "lower_mark_eV": -6.6, "upper_mark_eV": -0.6}}, "states_at_the_fermi_level_per_eV_per_atom": 0.35, "mean_states_per_eV_per_atom_in_ranges_from_the_fermi_level": {"−1.5 to 0 eV": 0.43, "−0.3 to 0 eV": 0.31, "0 to 0.3 eV": 0.33, "0 to 1.5 eV": 0.34}, "shares_at_the_fermi_level_percent": {"Sn 5p": 59, "Sr 4d": 18, "Sn 5s": 10, "Ag 4d": 5, "the rest": 8}, "states_at_the_fermi_level_per_eV_per_atom_of_its_element": {"Sr 4d": 0.3, "Ag 4d": 0.062, "Sn 5s": 0.068, "Sn 5p": 0.41}}, "ground_state": {"method": "r²SCAN", "program": "our DFT code", "energy_above_hull_meV_per_atom": 35, "magnetic_order": "none"}, "notes_on_the_results": {"notes": ["Within 1.5 eV of the Fermi level the density of states, per eV and atom and averaged over about 0.1 eV, is highest (0.53) at −1.15 eV. Within 1.5 eV of the Fermi level it is lowest (0.27) at +0.35 eV."]}, "run_times": {"this_property": ["Our DFT code, r²SCAN single point with density of states, 2 runs (14 atoms, 8×8×8 k-mesh, 15×15×15 k-mesh for the density of states): 3.1 to 3.9 min each on 16 vCPUs (AMD EPYC).", "Of these, the runs added for the analysis of the shells (methods run: r²SCAN) used 63 vCPU-minutes.", "Of these, the runs added for the analysis of the Fermi level (methods run: r²SCAN) used 50 vCPU-minutes.", "A calculation may also rest on runs that weren't added for it."]}}